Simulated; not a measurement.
{"formula": "RuSe2", "space_group": "Pa-3", "property": "an insulator's quasiparticle gap, as photoemission measures it", "method": {"name": "G₀W₀, starting from the crystal as relaxed in r²SCAN", "program": "dft", "settings": {"start": "PBE"}, "as_run": ["G₀W₀ from PBE, by the DFT code, on the structure that r²SCAN relaxed in the DFT code, with the screening's full dependence on frequency and without spin–orbit coupling or phonons."], "by_quantity": ["band gap, least direct gap: G₀W₀ from PBE"], "in_general": "One step of many-body perturbation theory corrects a starting functional's band edges for screened exchange and correlation. Excitons, phonons and spin–orbit coupling, which usually lower absorption edges, are left out. Started from r²SCAN it averaged 0.1 eV above 24 simple solids' measured gaps, and started from HSE06 0.3, scattering by 0.2. Those tests extrapolated the basis, where this calculation takes the DFT code's correction for it, and their errors needn't hold where compact d or f levels form a band edge. The DFT code calculates the quasiparticle levels. Our own scripts extrapolate them in k-points, apply the DFT code's correction for the incomplete basis, interpolate the corrections onto the crystal's denser bands, and for heavy atoms may estimate spin–orbit coupling from its effect in r²SCAN.", "caveats": ["One step of GW depends on its start. From PBE it usually leaves gaps too narrow, most with shallow filled d levels, or where it more than doubles PBE's gap."]}, "notes": ["G₀W₀ from PBE, by the DFT code, on the structure that r²SCAN relaxed in the DFT code, with the screening's full dependence on frequency and without spin–orbit coupling or phonons."], "caution": "Some of these results are doubtful; see the notes after them.", "structure": {"cell": {"a": 5.971}, "sites": [["Ru", "4a", 0, 0, 0], ["Se", "8c", 0.3803, 0.3803, 0.3803]], "relaxed_in": "r²SCAN", "starting_structure": "a measured one from the Crystallography Open Database"}, "values": {"band_gap_by_G₀W₀_from_PBE_in_eV": 0.61, "least_direct_gap_by_G₀W₀_from_PBE_in_eV": 0.88, "excess_of_the_least_direct_gap_over_the_band_gap_by_G₀W₀_from_PBE_in_eV": 0.28}, "notes_on_the_results": {"notes": ["Band gap by G₀W₀: 0.61 eV, indirect, from a point near k = (0.41, 0, 0) to Γ. The least direct gap is 0.88 eV, at Γ. Here k is in the reciprocal axes of the conventional cell.", "In PBE, G₀W₀'s two edge states lie 0.36 eV apart. With bare exact exchange in place of PBE's exchange and correlation they would lie 6.2 eV apart, so screening takes back 5.6 eV. The quasiparticles' weights Z are 0.72 at the top and 0.78 at the bottom.", "Convergence: 64 k-points, with the screening and the empty bands cut off at 100 eV, give an unconverged 0.19 eV between the final edge states. Extrapolating the mesh, from 32 and 64 points, changes that by 0.00 eV. The DFT code's own correction for the incomplete basis, taken from two further runs on that finer mesh, one without it and one with it and with the program's own choice of bands and screening cutoff, changes those states' separation by +0.42 eV. An edge lies between the mesh's points, where the correction is interpolated. The numerical error is about ±0.25 eV, mostly from the basis. That error's share from the basis isn't measured for this crystal, but is taken as 40% of the correction, and at least 0.25 eV.", "The compact d levels of Ru converge very slowly with the basis in GW, so where they form a band edge, the gap rests on the DFT code's correction for that basis, and may be off by a few tenths of an eV. But its accuracy isn't established for Ru, where the error may be larger. Spin–orbit coupling changes r²SCAN's gap by under 0.02 eV."], "on_the_method": {"caveats": ["The compact d levels of Ru converge very slowly with the basis in GW, so where they form a band edge, the gap rests on the DFT code's correction for that basis, and may be off by a few tenths of an eV. But its accuracy isn't established for Ru, where the error may be larger.", "An edge lies between the mesh's points, where the correction is interpolated. The numerical error is about ±0.25 eV, mostly from the basis. That error's share from the basis isn't measured for this crystal, but is taken as 40% of the correction, and at least 0.25 eV."], "uncertainty_of_the_calculation": {"band gap": "0.25 eV"}}}, "run_times": {"this_calculation": ["G₀W₀@PBE quasiparticle energies with their ground state (12 atoms, 32 k-points, 579 bands, 100 eV screening cutoff): 6.7 min on 4 vCPUs (Intel Xeon).", "G₀W₀@PBE quasiparticle energies with their ground state (12 atoms, 4×4×4 k-mesh, 579 bands, 100 eV screening cutoff): 4.9 min on 16 vCPUs (AMD EPYC).", "G₀W₀@PBE quasiparticle energies without the basis correction, with their ground state (12 atoms, 4×4×4 k-mesh, 579 bands, 100 eV screening cutoff): 19 s on 16 vCPUs (Intel Xeon).", "G₀W₀@PBE quasiparticle energies with the basis correction, with their ground state (12 atoms, 4×4×4 k-mesh, 399 bands, 100 eV screening cutoff): 22 s on 16 vCPUs (Intel Xeon).", "r²SCAN single point with band energies, 2 runs (12 atoms, 108 k-points): 4 s (bands at 2 k-points) and 8 s (bands at 7 k-points) on 4 vCPUs.", "r²SCAN+SOC single point with band energies (12 atoms, 5×5×5 k-mesh, with a search for the band edges over many further k-points): 9 s on 16 vCPUs (AMD EPYC).", "Together these used 2.0 vCPU-hours."]}}